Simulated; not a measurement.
{"material": "amorphous Al₅₃Hf₂₁Sc₂₀Si₆ oxide", "family": "amorphous high-κ oxides", "design": {"base": "Al", "second": "Hf", "second_percent": 21, "third": "Si", "third_percent": 6, "fourth": "Sc", "fourth_percent": 20, "nitrogen": 0}, "nominal_atomic_percent": {"Al": 20.11, "Hf": 7.97, "O": 62.05, "Sc": 7.59, "Si": 2.28}, "method": "The learned potential PET-MAD-S 1.6 cooled 6 melts of about 101 atoms (starting temperature 3100 to 4500 K) at 67 to 98 K/ps, with its pressure corrected to DFT's, to 45% of their starting temperature, and then to 300 K in a few ps. r²SCAN+rVV10 then relaxed each glass's atoms and volume at 0 K. Springs kept the hot anions from pairing. So fast a quench leaves more disorder than a real glass has, and the composition may really crystallise or unmix. VASP then calculated the cells in r²SCAN+rVV10 at one k-point, without spin. A cell counts as relaxed if no force is over 0.15 eV/Å. A learned potential proposes how the ions follow a strain or a field, and directions in which it slides are pinned. That can leave one cell's modulus a fifth too high. The moduli are Voigt's averages, an upper bound. Neighbours are counted within 1.32 times the cation's usual distance to its three nearest anions, and their means are over the cations. The mean bond length averages each kind of bond's median. The formation energy is from the elements' crystals and molecules, whose runs had their own cutoff and k-meshes, with no correction. The electrons' responses are plain r²SCAN's. The spectrum is of independent electrons on a finer mesh, with the empty bands raised by HSE06's shift. Tauc's line is fitted where α is 30,000 to 200,000 per cm, and no gap is given where it ends well below the cells' lowest transitions. The index is at 633 nm, from ε∞ in a finite field, with that spectrum's dispersion.", "check_against_measurements": {"summary": "Against measurements on dense films and bulk glasses of oxides and oxynitrides, this method's mean error, and its root-mean-square error in a change, were: density 1% low and 5% (45 cases); Young's modulus 18% low and 21% (29 cases); index 1% high and 3% (34 cases); dielectric constant κ 3% low and 37% (76 cases); Tauc gap 13% low and 23% (31 cases, and 1 with no value). Over amorphous materials of all sorts, they were 1% high and 2% for 50 bond lengths, and 1% high and 13% for 53 coordination numbers. No formation energy or thermal conductivity was compared.", "properties": {"density": {"bar": "met", "least_change_taken_as_resolved": "12%"}, "Young's modulus": {"bar": "missed, with an error in a change of 21% (23% among films), against a bar of 11% and 64% for predicting no change", "least_change_taken_as_resolved": "26%"}, "refractive index": {"bar": "missed, with an error in a change of 4.1% among films, against a bar of 3.5% and 19% for predicting no change", "least_change_taken_as_resolved": "7%"}, "dielectric constant κ": {"bar": "missed, with an error in a change of 37% (45% among films), against a bar of 15% and 90% for predicting no change", "least_change_taken_as_resolved": "57%"}, "Tauc gap": {"bar": "missed, with an error in a change of 23%, against a bar of 9% and 39% for predicting no change", "least_change_taken_as_resolved": "26%"}, "mean bond length": {"bar": "missed, with an error in a change of 2.7% among films, against a bar of 2% and 22% for predicting no change", "least_change_taken_as_resolved": "4%"}, "mean coordination number": {"bar": "missed, with an error in a change of 13% (15% among films), against a bar of 10% and 69% for predicting no change", "least_change_taken_as_resolved": "17%"}}}, "density_g_per_cm3": {"mean": 4.861, "standard_error": 0.023, "cells": 6}, "youngs_modulus_gpa": {"mean": 139.64, "standard_error": 3.002, "cells": 6}, "refractive_index": {"mean": 1.855, "standard_error": 0.008, "cells": 4}, "static_dielectric_constant": {"mean": 11.927, "standard_error": 0.635, "cells": 4}, "tauc_gap_ev": {"mean": 5.821, "standard_error": 0.076, "cells": 4}, "mean_coordination": {"mean": 5.187, "standard_error": 0.053, "cells": 6}, "mean_bond_length_angstrom": {"mean": 1.947, "standard_error": 0.004, "cells": 6}, "formation_energy_ev_per_atom": {"mean": -3.427, "standard_error": 0.006, "cells": 6}, "reuss_lower_bound_on_youngs_modulus_gpa": 125.994, "neighbours": {"Al": {"O": {"number": 4.59, "median_distance_angstrom": 1.806}}, "Hf": {"O": {"number": 6.271, "median_distance_angstrom": 2.102}}, "O": {"Al": {"number": 1.489, "median_distance_angstrom": 1.806}, "Hf": {"number": 0.801, "median_distance_angstrom": 2.102}, "Sc": {"number": 0.734, "median_distance_angstrom": 2.127}, "Si": {"number": 0.149, "median_distance_angstrom": 1.631}}, "Sc": {"O": {"number": 6.0, "median_distance_angstrom": 2.127}}, "Si": {"O": {"number": 4.0, "median_distance_angstrom": 1.631}}}, "spectrum": {"note": "Near and below the gap it includes the defect states that so fast a quench leaves.", "photon_energy_ev": [4.8, 5.3, 5.8, 6.3, 6.8, 7.3, 7.8, 8.3, 8.8], "epsilon_2": [0.0, 0.0, 0.017, 0.249, 0.835, 1.844, 2.733, 3.213, 3.441]}, "notes_on_the_results": {"remarks": ["HSE06's highest filled and lowest empty levels at Γ, which may be a defect's, lie 5.48, 5.43, 5.88, 5.89 eV apart in the cells. It puts the six levels on each side of the gap 1.27 eV further apart, on average, than r²SCAN does.", "Tauc's line is fitted to the cells' mean r²SCAN spectrum of independent electrons, raised by that much, where α is 30,000 to 200,000 cm⁻¹. α first reaches 10,000 cm⁻¹ at 6.05 eV and 100,000 cm⁻¹ at 6.75 eV.", "The cells' own indices are 1.859, 1.873, 1.834, 1.855, and those cells' mean density is 4.870 g/cm³."]}, "run_times": ["melt and quench on the learned potential PET-MAD-S 1.6 (with VASP's single points, to correct its pressure), 6 runs (100 to 103 atoms): 4,283 to 8,018 s each on 4 vCPUs (AMD EPYC).", "r²SCAN+rVV10 relaxation in VASP, 6 runs (100 to 103 atoms): 247 to 850 s each on 16 vCPUs (AMD EPYC, Intel Xeon).", "r²SCAN response to a field in VASP, 4 runs (100 to 103 atoms): 814 to 1,452 s each on 16 vCPUs (AMD EPYC).", "r²SCAN+rVV10 force constants in VASP, 4 runs (100 to 103 atoms): 449 to 713 s each on 16 vCPUs (AMD EPYC).", "r²SCAN+rVV10 elastic constants in VASP, 6 runs (100 to 103 atoms): 643 to 1,101 s each on 16 vCPUs (AMD EPYC).", "HSE06 levels in VASP, 4 runs (100 to 103 atoms): 94 to 320 s each on 16 vCPUs (AMD EPYC, Intel Xeon).", "r²SCAN optical spectrum in VASP, 4 runs (100 to 103 atoms): 450 to 821 s each on 16 vCPUs (AMD EPYC, Intel Xeon)."]}